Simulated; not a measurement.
{"formula": "ZrPd3", "space_group": "P6_3/mmc", "property": "relaxed structure and ground state", "method": {"name": "r²SCAN+rVV10", "program": "dft", "in_general": "The crystal is relaxed with density functional theory in a plane-wave PAW code, using r²SCAN+rVV10, with spin. That is r²SCAN, a meta-GGA functional, with the nonlocal rVV10 term for dispersion forces. DFT starts from a learned potential's guess (PET-MAD or PET-OMat) where that lies near the starting structure, and from the starting structure too where the guess goes far. A few collinear magnetic orders are tried wherever a moment survives, and the relaxation keeps the starting symmetry unless such an order lowers it. All this is at 0 K, for perfectly ordered crystals, without zero-point energy, spin–orbit coupling or a Hubbard U."}, "structure": {"cell": {"a": 5.621, "c": 9.244}, "sites": [["Zr", "2a", 0, 0, 0], ["Zr", "2c", "1/3", "2/3", 0.25], ["Pd", "6g", 0.5, 0, 0], ["Pd", "6h", 0.8303, 0.6606, 0.25]], "relaxed_in": "r²SCAN+rVV10", "starting_structure": "a measured one from the Crystallography Open Database", "before_relaxation": {"space_group": "P6_3/mmc", "cell": {"a": 5.612, "c": 9.235}, "sites": [["Zr", "2a", 0, 0, 0], ["Zr", "2c", "1/3", "2/3", 0.25], ["Pd", "6g", 0.5, 0, 0], ["Pd", "6h", 0.833, 0.666, 0.25]]}}, "values": {"volume_Å3_per_atom": 15.81, "density_g_per_cm3": 10.78, "formation_energy_eV_per_atom": -0.854, "cohesive_energy_eV_per_atom": 5.68, "band_gap_eV": 0.0, "magnetic_order": "none"}, "measured": ["Measured at an unlisted temperature: a = 5.612 Å and c = 9.235 Å (Transactions of the Metallurgical Society of AIME 215, 976, 1959; COD 1523504). The relaxed volume is 0.4% larger. In the measured cell, the relaxed fractional coordinates put every atom within 0.03 Å of its measured place."], "notes_on_the_results": {"notes": ["Relaxed ZrPd₃: space group P6_3/mmc, 16 atoms in the primitive cell, 15.81 Å³ per atom, 10.78 g/cm³", "Neighbours: Zr1 has 12 Pd (6 at 2.81 and 6 at 2.84 Å) [cuboctahedron]. Zr2 has 12 Pd (6 at 2.81 and 6 at 2.82 Å) [anticuboctahedron]. Pd1 has 4 Zr (2 at 2.81 and 2 at 2.82 Å) and 8 Pd (4 at 2.81 and 4 at 2.82 Å) [cuboctahedron]. Pd2 has 8 Pd (2 at 2.76, 4 at 2.82 and 2 at 2.86 Å) and 4 Zr (2 at 2.81 and 2 at 2.84 Å) [anticuboctahedron]. The shortest Zr–Zr distance is 3.98 Å.", "Formation energy: −0.854 eV per atom, from ω-Zr (space group P6/mmm, lower in r²SCAN+rVV10 than its usual form) and fcc Pd (space group Fm-3m, ferromagnetic in r²SCAN+rVV10, unlike the real metal; the moments lower it by about 10 meV per atom).", "Magnetism: no moments. No lower state came from starting with parallel spins.", "Band gap (r²SCAN+rVV10): none, so it is a metal. Its electrons could fill whole bands, but these overlap the next by at least 1.18 eV. The density of states at the Fermi level, averaged over about 0.1 eV, is 0.19 per eV per atom."]}, "run_times": {"this_calculation": ["r²SCAN+rVV10 single point, 2 runs (16 atoms): 17 s (196 k-points, light settings) and 20 s (48 k-points, spin-polarised) on 4 vCPUs (AMD EPYC).", "r²SCAN+rVV10 single point, 3 runs (16 atoms): from 5 s to 9 s (both of those: 196 k-points, spin-polarised, light settings) on 16 vCPUs (AMD EPYC), summing to 21 s.", "r²SCAN+rVV10 relaxation (16 atoms, 196 k-points, 6 steps): 21 s on 16 vCPUs (Intel Xeon).", "r²SCAN+rVV10 single point with band energies (16 atoms, 245 k-points, bands at 90 k-points): 10 s on 16 vCPUs (AMD EPYC).", "Together these used 16 vCPU-minutes."]}}